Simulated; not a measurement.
{"formula": "C6H18O6OsP3S6", "space_group": "C2/c", "property": "Bader charges", "method": {"name": "r²SCAN+rVV10, with Bader's analysis of the density", "program": "our DFT code", "known_error": "In our tests on over 100 crystals, our DFT code's and VASP's mean charges of an element differed by 0.01 e in the median, and by about 0.3 e at most, in perchlorates, where our DFT code's match a calculation with all the electrons."}, "notes": ["Sites are numbered by element in the order of the structure's list, and are given only where an element's atoms differ by 0.05 e or more.", "A Bader charge is not an oxidation state: in a salt it's usually smaller, and in an alloy it also counts how the atoms share the space.", "Our own script averages the atoms' charges, and gives any maximum of the density on a bond between two like atoms of a non-metal or metalloid to those atoms.", "The values leave out spin–orbit coupling.", "The remaining notes are on the crystal's structure and ground state.", "Without a U, the gap in r²SCAN+rVV10 of a compound with moments on an open d shell can be several times too narrow.", "The magnetic orders were compared without spin–orbit coupling, which is strong on Os, and can change which is lowest.", "r²SCAN+rVV10 can choose the wrong magnetic order, or give one to a crystal that really has none."], "caution": "The crystal's structure or ground state is in some doubt; see the notes after the results.", "structure": {"cell": {"a": 13.821, "b": 11.011, "c": 12.541, "beta": 96.17}, "sites": [["Os", "4e", 0, 0.1589, 0.25], ["H", "8f", 0.0847, 0.1351, 0.9932], ["H", "8f", 0.0799, 0.4002, 0.4527], ["H", "8f", 0.0818, 0.1969, 0.8609], ["H", "8f", 0.1073, 0.2985, 0.6627], ["H", "8f", 0.1002, 0.4457, 0.992], ["H", "8f", 0.1618, 0.2599, 0.9687], ["H", "8f", 0.181, 0.4815, 0.4098], ["H", "8f", 0.2087, 0.3039, 0.764], ["H", "8f", 0.2225, 0.2388, 0.6358], ["C", "8f", 0.1059, 0.4885, 0.4284], ["C", "8f", 0.1277, 0.1773, 0.9353], ["C", "8f", 0.1858, 0.3087, 0.6781], ["P", "4e", 0, 0.4374, 0.25], ["P", "8f", 0.1836, 0.0252, 0.3519], ["O", "8f", 0.046, 0.4666, 0.8347], ["O", "8f", 0.2066, 0.0977, 0.915], ["O", "8f", 0.2076, 0.4273, 0.6377], ["S", "8f", 0.0949, 0.3204, 0.1932], ["S", "8f", 0.0904, 0.1316, 0.4225], ["S", "8f", 0.1203, 0.0059, 0.2021]], "relaxed_in": "r²SCAN+rVV10", "starting_structure": "a measured one from the Crystallography Open Database"}, "values": {"mean_charges_e": {"Os": 0.88, "H": 0.06, "C": 0.41, "P": 2.66, "O": -1.36, "S": -0.71}, "charges_of_unlike_sites_e": {"P1": 2.56, "P2": 2.7, "S1": -0.64, "S2": -0.73, "S3": -0.77}, "mean_basin_volumes_Å3": {"Os": 15.6, "H": 6.6, "C": 9.1, "P": 6.5, "O": 14.5, "S": 29.0}}, "ground_state": {"method": "r²SCAN+rVV10", "program": "our DFT code", "energy_above_hull_meV_per_atom": 163, "magnetic_order": "ferromagnetic", "kind_of_order_is_decided_in_this_method": false}, "notes_on_the_results": {"notes": ["The remaining notes are on the crystal's structure and ground state.", "Its volume ends 7% smaller than in the measured structure from which it began. The calculation leaves out thermal and zero-point expansion.", "The magnetic order is undecided, since the lowest states are too close to rank with confidence. The spins lie 7.2 Å or more apart and hardly couple, so they would be paramagnetic at all but the lowest temperatures."]}, "run_times": {"this_property": ["Our DFT code, r²SCAN+rVV10 single point with Bader charges (80 atoms, 48 k-points, spin-polarised): 3.6 min on 16 vCPUs (Intel Xeon)."]}}